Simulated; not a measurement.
{"formula": "Zn8Se7S", "space_group": "F-43m", "property": "vacancy", "of": {"defect": "Zn vacancy", "site": ["Zn", "16e", 0.1252, 0.1252, 0.1252], "charge": 0}, "method": {"name": "r²SCAN supercell, relaxed in a fixed cell", "program": "dft", "known_error": "In 25 pure metals the vacancy's energy was 0.3 eV from the measured one on average and up to 1.1 eV off, and five vacancies other than O's in compounds with a gap were 0.2 to 1.1 eV too low; no alloy or metallic compound was checked, and of magnetic compounds only two oxides, whose O vacancies were 0.3 and 0.9 eV too high."}, "notes": ["It is in a supercell of 64 atoms that repeats every 11.3 Å.", "In the compound the chemical potential of Zn is at most its element's, and wherever it is lower, the vacancy costs less by as much.", "A hybrid might put the form with bonded anions lowest, since a functional without exact exchange favours holes that are spread out. HSE with 34.5% exact exchange and spin–orbit coupling puts the Te–Te pair of CdTe's Cd vacancy 0.52 eV under the tetrahedral form (Kavanagh et al., arXiv:2103.00984).", "This functional tends to spread holes that may really be localised, with a distortion and a deep level, and no starting structure was made to localise a single one.", "Only the neutral defect was calculated, though in a crystal with a gap a charged one may cost less.", "An element's sites are numbered in the order in which the structure lists them.", "The remaining notes are on the crystal's structure and ground state.", "The gap in r²SCAN is typically 20 to 30% too narrow, by our tests."], "structure": {"cell": {"a": 11.264}, "sites": [["Zn", "16e", 0.1252, 0.1252, 0.1252], ["Zn", "16e", 0.6216, 0.6216, 0.6216], ["Se", "4a", 0, 0, 0], ["Se", "24g", 0.5006, 0.25, 0.25], ["S", "4b", 0.5, 0.5, 0.5]], "relaxed_in": "r²SCAN", "starting_structure": "an ordered model of a disordered alloy, made by putting other elements into a structure from the Materials Project or the Crystallography Open Database and relaxing it with the learned potential PET-OMat"}, "values": {"formation_energy_with_its_atom_put_in_its_element_eV": 3.76, "the_same_with_no_atom_moved_eV": 3.98, "element_as": "hcp Zn (space group P6_3/mmc)", "change_of_net_moment_muB": 0.0}, "ground_state": {"method": "r²SCAN", "program": "dft", "energy_above_hull_meV_per_atom": 5, "magnetic_order": "none"}, "notes_on_the_results": {"notes": ["Of the sites that DFT relaxed, the cheapest is Zn1. The energy with no atom moved is rough, since it adds the gain by relaxing as found on the relaxation's coarser k-points.", "Relaxing moves the nearest atoms: 4 Se by 0.14 Å inwards.", "The crystal's gap in r²SCAN is 1.91 eV, and the vacancy leaves 2.0 holes in the valence band or near it. Electrons or holes crowd the band of so small a cell, and an estimate of that, 0.02 eV, has been taken off the energy.", "The final run's finer k-points raised the vacancy's energy by 0.12 eV, which is included. A learned potential (PET-OMat) gave DFT its first guesses, and found no other low minimum by pushing the atoms around this vacancy. Four further starting structures for DFT had a new bond between two of the vacancy's anions. Those gave no clearly lower form. Also relaxed: Zn2 from its first guess, 0.02 eV higher (its largest move is Se's 0.12 Å); Zn1 from a starting structure with bonded anions, 0.31 eV higher (its largest move is Se's 0.79 Å and its shortest new contact is Se–Se at 2.43 Å); Zn1 from a starting structure with bonded anions, 0.43 eV higher (its largest move is Se's 0.79 Å and its shortest new contact is Se–Se at 2.44 Å); Zn2 from a starting structure with bonded anions, 0.48 eV higher; Zn2 from a starting structure with bonded anions, 0.65 eV higher."]}, "run_times": {"this_property": ["The learned potential PET-OMat, relaxations of a supercell with a vacancy (63 atoms, 2 defect positions): 34 s on 16 vCPUs (AMD EPYC).", "r²SCAN relaxation in a fixed cell, 7 runs (4 k-points): from 17 s (64 atoms, 4 steps) to 86 s (63 atoms, 6 steps) on 16 vCPUs, summing to 5.7 min.", "r²SCAN single point, 14 runs (63 atoms): from 21 s to 78 s (both of those: 4 k-points, spin-polarised) on 16 vCPUs, summing to 10 min.", "r²SCAN single point, 4 runs: from 9 s (16 atoms, 16 k-points) to 37 s (63 atoms, 4 k-points) on 4 vCPUs (AMD EPYC), summing to 1.7 min.", "Together these used 4.6 vCPU-hours.", "Its runs, timed or not, include those on the perfect crystal, but not any shared ones behind its element's energy."]}}